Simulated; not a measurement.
{"formula": "SrBi2Ta2O9", "space_group": "Cmc2_1", "property": "a dopant's or impurity's charge states, levels and formation energy", "of": {"defect": "C on Bi's site"}, "series": ["Guests on Bi's site in SrBi2Ta2O9 (Cmc2_1)", "C on Bi's site in different crystals"], "results": {"r²SCAN": {"method": {"name": "r²SCAN supercell at one k-point, searched from several starting structures in PBEsol, corrected for its size, and set against HSE06's band edges, with the energies of the states that are stable or nearly so from a larger supercell of 252 atoms", "program": "VASP 6.6.1 for the supercells and the alignment of the band edges, and our DFT code for the host's permittivities, gap in HSE06 and competing phases, with our own scripts for the search, the relaxations and the size correction", "known_error": "As it's run here, 23 levels of single acceptors were 0.20 eV from measured ones on average, or 48% of their mean depth, and mostly too deep. It gave no value for 1 more, which may be the harder ones. The tests of the method as it's run here weren't blind: the calculation, and our rules for which values count, were refined after results on those cases had been seen, though nothing was fitted to them. With earlier builds and no larger supercell, a blind test missed our pass mark on 15 acceptors, whose depths were 0.20 eV from measured ones on average (75% of the mean depth), and mostly too large. Formation energies were checked only for 8 interstitial 3d metals in Si, and were 0.43 eV (16%) from measured ones on average, and mostly too low.", "formation_energies": "They are VASP's, all lowered by 0.33 eV, which is our DFT code's difference from it on single points at a charge of +1, each with its own elements. That is because VASP's PAW files here are lighter. The codes' difference can change with the guest's valence and bonds, so at another charge most of that shift may not apply."}, "values": {"host_band_gap_in_HSE06_eV": 3.77, "stable_charges": [1, -1], "further_charges_may_be_stable": true, "transition_levels": [{"charges": "+1/-1", "above_valence_band_eV": 3.76, "below_conduction_band_eV": 0.01}], "formation_energy_with_fermi_level_at_valence_band_top_eV": {"+1": -0.45, "-1": 7.06}, "formation_energy_with_fermi_level_in_mid_gap_eV": 1.43, "growth_for_these_energies": {"favours_the_defect": "most", "chemical_potentials_from_elements_at_0_K_eV": {"C": -0.5, "Bi": 0.0}, "in_equilibrium_with": ["elemental Bi", "solid BiTaO₄ from the Materials Project", "solid SrCO₃ from the Materials Project", "solid SrTa₂O₆ from the Materials Project"]}}, "bader_charges": {"method": "Bader's partition of r²SCAN's density in our DFT code, on VASP's structures and spins, in units of e. They are usually much smaller than formal charges.", "by_the_cell's_charge": {"+1": {"guest": 2.34, "atom_that_it_replaces": 1.98, "nearest_neighbours": [{"element": "O", "count": 3, "mean_charge": -1.27, "in_the_perfect_crystal": -1.23}]}, "−1": {"guest": 1.25, "atom_that_it_replaces": 1.98, "nearest_neighbours": [{"element": "O", "count": 1, "mean_charge": -1.32, "in_the_perfect_crystal": -1.23}]}}}, "second_code": {"method": "Our DFT code repeated the stable states in r²SCAN as single points on VASP's structures and spins, with its own PAW files and its own energies of the elements. It then searched each for a lower electronic state, with the spin free and the atoms held. The structures, the band edges, any change in a larger supercell and any hydrogen-like estimate are taken from the first calculation, so those aren't checked.", "levels_above_valence_band": {"(+1/−1)": {"VASP_eV": 3.76, "dft_eV": 3.78, "difference_as_percent_of_the_gap": 0.6}}, "formation_energy_from_the_elements_in_mid_gap": {"dft_eV": 0.93, "difference_as_percent": -26.3}, "search_by_charge": {"+1": "It found no state more than 0.05 eV lower.", "−1": "It found no state more than 0.05 eV lower."}}}, "HSE06": {"method": {"name": "HSE06 supercell at one k-point, with the atoms relaxed from where r²SCAN left them after a search in PBEsol, and corrected for its size, with r²SCAN's changes of energy in a larger supercell of 252 atoms", "program": "Our DFT code, after the semilocal runs in VASP 6.6.1, with our own scripts for the search, the relaxations and the size correction", "known_error": "As it's run here, 22 levels of single acceptors were 0.12 eV from measured ones on average, or 29% of their mean depth. It gave no value for 2 more, which may be the harder ones. The tests of the method as it's run here weren't blind: the calculation, and our rules for which values count, were refined after results on those cases had been seen, though nothing was fitted to them."}, "values": {"host_band_gap_eV": 3.76, "stable_charges": [1, 0], "transition_levels": [{"charges": "+1/0", "rests_on": "a hydrogen-like model with r²SCAN's band mass", "above_valence_band_eV": 3.76, "below_conduction_band_eV": 0.0, "kind": "shallow donor"}]}}, "DD-RSH-CAM": {"method": {"name": "DD-RSH-CAM supercell at one k-point, with the atoms relaxed from where r²SCAN left them after a search in PBEsol, and corrected for its size, with r²SCAN's changes of energy in a larger supercell of 252 atoms", "program": "Our DFT code, after the semilocal runs in VASP 6.6.1, with our own scripts for the search, the relaxations and the size correction", "known_error": "As it's run here, 20 levels of single acceptors were 0.53 eV from measured ones on average, or 122% of their mean depth, and mostly too deep. We count that as a miss. It gave no value for 4 more, which may be the harder ones. The tests of the method as it's run here weren't blind: the calculation, and our rules for which values count, were refined after results on those cases had been seen, though nothing was fitted to them."}, "values": {"host_band_gap_eV": 4.43, "stable_charges": [1, -1], "further_charges_may_be_stable": true, "transition_levels": [{"charges": "+1/-1", "above_valence_band_eV": 4.39, "below_conduction_band_eV": 0.04}]}}}, "formation_energy_from_the_elements_in_mid_gap": {"about": "The guest comes from its element at 0 K, and any atom that it replaces returns to its own, so no compound limits their chemical potentials. The Fermi level is in the middle of HSE06's gap, and each method has its own lowest charge there. The elements have r²SCAN's structures and magnetic orders in each method, but for weak moments and moves worth under 0.05 eV, and any change that r²SCAN found in a larger supercell is added in each. Unless it's noted otherwise, the r²SCAN and rev-vdW-DF2 values are VASP's, shifted by our DFT code's difference from it on single points in r²SCAN. The HSE06 value comes from the same code and supercells as its levels, with no dispersion forces. The rev-vdW-DF2 value comes from single points in VASP on r²SCAN's structures and spins, at each charge within 0.5 eV of the lowest in r²SCAN. HSE06's and rev-vdW-DF2's formation energies haven't been checked against measurements. The shift of VASP's values is 0.33 eV downwards.", "r²SCAN": {"program": "VASP, shifted towards our DFT code", "charge": 1, "energy_eV": 0.93}, "HSE06": {"program": "our DFT code", "charge": 1, "energy_eV": 0.29, "by_charge_with_fermi_level_at_valence_band_top_eV": {"+1": -1.58}}, "rev-vdW-DF2": {"program": "VASP, shifted towards our DFT code", "charge": 1, "energy_eV": 1.19}, "agreement": {"on_the_sign": "they agree", "spread_eV": 0.9, "spread_as_percent_of_the_mean_size": 112}}, "explaining_quantities": {"about": "These are for the first supercell, and the charges that came out stable, except those whose energy is only an estimate. Each functional relaxes from the last one's structure, and stops once it's predicted to gain under 8 meV more (16 in r²SCAN, after its first step), so distances may be a few hundredths of an Å off its own minimum, or still the last one's. One k-point can split bonds that should be equal, by as much as 6% for a soft centre in a narrow gap, and so a splitting of that size doesn't show a real distortion. A guest's move off its site may be false too. Orbitals are Kohn–Sham ones at the supercell's one k-point, which misses the band edges, and count from that functional's own valence-band top with no correction for the cell's charge, so they aren't transition levels. The nearest atoms needn't all be bonded.", "host_band_edges_on_r²SCAN's_structure_with_the_mean_potentials_aligned": {"r²SCAN": {"valence_band_top_eV": 0.0, "conduction_band_bottom_eV": 2.92}, "HSE06": {"valence_band_top_eV": -0.57, "conduction_band_bottom_eV": 3.2}}, "host_static_permittivity_in_r²SCAN_principal_values": [65.8, 75.7, 85.4], "r²SCAN": {"moments_and_shares": "within VASP's atomic spheres", "nearest_atoms_of_the_replaced_atom_Å": {"O": [2.18, 2.27, 2.32, 2.46, 2.53, 2.61]}, "by_charge": {"+1": {"nearest_atoms_Å": {"O": [1.26, 1.31, 1.31, 2.9], "Bi": [2.96, 2.96]}, "guest_off_its_site_Å": 1.6, "largest_move_of_a_host_atom_Å": 0.7, "the_cell's_moment_μB": 0, "highest_filled_orbital": {"eV": -0.02, "percent_on_the_guest": 0}, "lowest_empty_orbital": {"eV": 3.24, "percent_on_the_guest": 0}}, "-1": {"nearest_atoms_Å": {"O": [1.15, 2.5, 2.68, 2.69, 2.75, 3.04]}, "guest_off_its_site_Å": 0.4, "largest_move_of_a_host_atom_Å": 0.66, "the_cell's_moment_μB": 0, "highest_filled_orbital": {"eV": 0.05, "percent_on_the_guest": 0}, "lowest_empty_orbital": {"eV": 3.25, "percent_on_the_guest": 0}}}}, "HSE06": {"moments_and_shares": "Hirshfeld's and Voronoi's, in our DFT code", "nearest_atoms_of_the_replaced_atom_Å": {"O": [2.13, 2.23, 2.31, 2.39, 2.55]}, "by_charge": {"+1": {"nearest_atoms_Å": {"O": [1.25, 1.28, 1.3, 2.89], "Bi": [2.93]}, "guest_off_its_site_Å": 1.63, "largest_move_of_a_host_atom_Å": 0.71, "the_cell's_moment_μB": 0, "highest_filled_orbital": {"eV": -0.01, "percent_on_the_guest": 0}, "lowest_empty_orbital": {"eV": 4.11, "percent_on_the_guest": 0}}}}, "DD-RSH-CAM": {"moments_and_shares": "Hirshfeld's and Voronoi's, in our DFT code", "nearest_atoms_of_the_replaced_atom_Å": {"O": [2.11, 2.2, 2.31, 2.34, 2.57]}, "by_charge": {"+1": {"nearest_atoms_Å": {"O": [1.24, 1.27, 1.29, 2.89], "Bi": [2.91]}, "guest_off_its_site_Å": 1.67, "largest_move_of_a_host_atom_Å": 0.73, "the_cell's_moment_μB": 0, "highest_filled_orbital": {"eV": 0.0, "percent_on_the_guest": 0}, "lowest_empty_orbital": {"eV": 4.8, "percent_on_the_guest": 0}}, "-1": {"nearest_atoms_Å": {"O": [1.13, 2.54, 2.65, 2.65, 2.81]}, "guest_off_its_site_Å": 0.25, "largest_move_of_a_host_atom_Å": 0.75, "the_cell's_moment_μB": 0, "highest_filled_orbital": {"eV": 0.06, "percent_on_the_guest": 0}, "lowest_empty_orbital": {"eV": 4.79, "percent_on_the_guest": 0}}}}}, "structure": {"host": {"relaxed_in": "r²SCAN", "relaxed_by": "our DFT code", "cell": {"a": 25.143, "b": 5.553, "c": 5.558}, "sites": [["Sr", "4a", 0, 0.2478, 0], ["Bi", "8b", 0.1999, 0.2819, 0.0875], ["Ta", "8b", 0.0833, 0.2521, 0.4973], ["O", "4a", 0, 0.2068, 0.4833], ["O", "8b", 0.0675, 0.4914, 0.7453], ["O", "8b", 0.0836, 0.0127, 0.2263], ["O", "8b", 0.1567, 0.317, 0.4776], ["O", "8b", 0.2503, 0.0204, 0.2961]], "starting_structure": "a measured one from the Crystallography Open Database"}, "defect_in_r²SCAN": {"supercell_vectors_Å": [[0.0, 0.0, -11.117], [0.0, 11.105, -5.558], [12.571, -2.776, 0.0]], "the_16_nearest_atoms_from_the_guest_by_charge_Å": {"+1": [["O", 0.62, -0.14, 1.09], ["O", 0.58, -0.34, -1.12], ["O", -1.15, 0.62, -0.08], ["O", 1.06, 2.33, -1.35], ["Bi", 2.53, 1.51, 0.32], ["Bi", -0.22, 1.07, -2.75], ["O", 1.12, 2.62, 1.49], ["Ta", -3.2, 1.06, -0.09], ["Bi", -0.35, 0.82, 3.27], ["O", -1.27, -1.31, 3.01], ["O", -1.28, -1.34, -3.14], ["O", -3.42, -0.3, 1.32], ["O", 1.1, -3.31, -1.27], ["O", -3.45, -0.38, -1.48], ["O", 1.06, -3.19, 1.7], ["Bi", 2.33, -2.05, -2.44]], "-1": [["O", 0.73, 0.71, 0.54], ["O", 1.18, -1.94, 1.05], ["O", 1.36, 1.07, -2.04], ["O", -1.24, -0.06, 2.39], ["O", -1.18, 2.27, -1.01], ["O", 1.19, -2.0, -1.95], ["Bi", -0.28, 2.13, 2.69], ["O", -3.32, 0.99, 0.64], ["O", -3.01, -1.79, 0.59], ["Bi", 2.49, -0.8, 2.51], ["O", 3.44, -0.85, -0.87], ["Ta", -3.01, -0.41, 2.05], ["Bi", 2.46, 2.74, -0.52], ["Bi", -0.09, 2.14, -3.11], ["Bi", 2.33, -3.0, -0.38], ["Ta", -2.99, 2.34, -0.78]]}}}, "notes": {"on all the methods": ["Charges from +1 to −1 were calculated, in a supercell of 112 atoms whose images lie 11.1 Å apart. There, at one mean-value k-point, away from Γ, VASP relaxed 49 defect structures with PBEsol, and then, with r²SCAN, the best at each charge that the defect held. A relaxation stops, often at its first step in the second functional, once it is predicted to gain under 4 meV more in the first or 8 meV in the second (16 after its first step), and that gain is counted. One that runs out of steps may have up to 50 meV left. The size correction (after Kumagai and Oba) uses a static permittivity of 66 to 85 by axis. Of the structures in PBEsol, 24 began from random distortions, at charges of +1 and −1. Where PBEsol left other forms near the best there, the lowest few were relaxed in r²SCAN too. Last, four in PBEsol began from the best structure of a nearby charge. That stage, with its finds carried to nearby charges, lowered the first supercell's own state by 0.31 eV at +1 and 0.31 eV at −1.", "Only the nearest neighbours are listed, so longer bonds may be left out.", "Every value leaves out spin–orbit coupling, which in r²SCAN narrows the host's gap by 0.02 eV (1%).", "The host was relaxed with its symmetry kept. On a coarser k-mesh that both codes took, VASP's gap with the supercell's PAW files differs from our DFT code's in HSE06 by −0.061 eV (−1.6%), and in DD-RSH-CAM by −0.062 eV (−1.4%). The conduction-band bottom is set by our DFT code's gap, so depths below it from VASP's cells would change by as much against VASP's own.", "DD-RSH-CAM's share of exact exchange comes from the electronic permittivity in r²SCAN, and wasn't made self-consistent. Fitted to the screening in the random-phase approximation on r²SCAN's bands, its inverse range is 1.40 Å⁻¹.", "The search can still miss a lower structure. In 91 settled defects of a random sample, twelve further random starting structures at each charge that they held lowered the least energy at some Fermi level by over 0.1 eV in 11, in r²SCAN's first supercell. The median of those falls was 0.4 eV (17% of the gap), and the largest 1.9 eV. Counting unstable charges too, 27 of 424 states fell by over 0.1 eV. This record's values include no such further random structures.", "At a charge of +1 and −1, the stage with random starts replaced the search's earlier state, for a gain of under 0.5 eV. That earlier state didn't go on to any larger supercell or hybrid, where it could be the lower. ", "To scale any error here, 0.1 eV is 2.7% of this crystal's gap in HSE06. The tests and other runs of ours that the methods' notes cite mostly used earlier builds of the programs."], "on r²SCAN": ["Aligned by the mean electrostatic potential, HSE06's valence-band top lies 0.57 eV below r²SCAN's, and its conduction-band bottom 0.28 eV above r²SCAN's, whose gap is 2.92 eV with the supercell's settings. Unless it is said below, a deep level stays put while those edges move, so its depth changes by that edge's shift.", "With r²SCAN, VASP also relaxed the states that are stable or nearly so in a larger supercell, of 252 atoms whose images lie 15.1 Å apart, and corrected them likewise. That changed their energies by −0.04 eV at +1, −0.05 eV at 0 and −0.04 eV at −1. The results include those changes, while the structures are the first cell's. Any other charge takes the change of the nearest one that was repeated. Counting from the valence-band top, the first cell alone gave (+1/−1) at 3.76 eV.", "The level (+1/−1) takes more than one electron at once, but there the charge 0 lies 0.01 eV higher by a hydrogen-like estimate, so near that a negative U isn't shown.", "At a charge of −1, it has 2 O at 1.15 to 2.75 Å, where Bi had 5 O at 2.16 to 2.55 Å (of which 3 O are now 2.50 to 2.69 Å away), and lies 0.4 Å off the site.", "O₂ is taken as no richer than at 1000 K and 1 bar, and all else is at 0 K. With the Fermi level less than 0.45 eV above the valence-band top its energy is below zero, so it would form until it had pushed the Fermi level back.", "The level (+1/−1) lies inside r²SCAN's own conduction band, and would leave the gap if it moved with that edge to HSE06's. The level (+1/−1) lies so near the conduction-band bottom that the charge −1 may not be stable. In such a compound of Bi and Ta, HSE06's gap may be too wide as well as too narrow, and the levels' depths err with it. The edges' error also passes into the formation energies of charged states, and of those with a shallow or localised carrier.", "The chemical potentials rest on energies at 0 K in r²SCAN, by our DFT code, of the elements, the host and any competing phases, each relaxed within its symmetry and searched for lower magnetic states in small cells. Those phases were picked from lists of known and predicted crystals by earlier calculations and learned potentials' estimates, so one may have been missed. Unmeasured cells that seem to be only the host with a little of the guest weren't counted."], "on HSE06": ["Our DFT code then relaxed the perfect cell and three of the defect's structures in HSE06, on the same lattice. The perfect cell's atoms moved by up to 0.07 Å, which gained 0.29 eV, and the defect's structures were given the same moves beforehand. The valence-band top and the gap of 3.76 eV are HSE06's by our DFT code for the crystal's own cell, whose atoms were relaxed likewise, but on a k-mesh and with its symmetry kept. That narrowed the gap by 0.01 eV.", "At each structure's end our DFT code searched for a lower electronic state, with the net spin free. The atoms were held in that search, so it can miss a state that is lower only once they have moved. For the states that count it found none more than 0.03 eV lower.", "With r²SCAN, VASP also relaxed the states that are stable or nearly so in a larger supercell, of 252 atoms whose images lie 15.1 Å apart, and corrected them likewise. That changed their energies by −0.04 eV at +1, −0.05 eV at 0 and −0.04 eV at −1. HSE06 wasn't run in that cell, and its energies at those charges are given the same changes. Any other charge takes the change of the nearest one that was repeated.", "As the Fermi level rises through the gap, the defect's charge goes from +1 to 0. (+1/0) is shallow: no deeper state of its electron was found, and a hydrogen-like model with a calculated band mass of 0.54 free-electron masses binds it by under 0.01 eV. No negative state was found to be stable in the gap (though the crossing (+1/−1) lies only 0.14 eV inside the conduction band).", "Counting from the valence-band top, the study from r²SCAN's energies, in HSE06's gap of 3.77 eV on r²SCAN's structure, has (+1/−1) at 3.76 eV.", "At a charge of +1, it has 3 O at 1.25 to 1.30 Å, where Bi had 5 O at 2.12 to 2.57 Å (of which 2 O are now 3.54 to 3.84 Å away), and lies 1.6 Å off the site, and 2 O atoms have moved 0.5 to 0.7 Å off their sites.", "At a charge of −1 it can rearrange, but the best such structure that was found misses being stable by 0.27 eV where it comes nearest: it has 1 O at 1.13 Å, where Bi had 5 O at 2.12 to 2.57 Å (of which 4 O are now 2.54 to 2.79 Å away), and lies 0.3 Å off the site, and one O atom has moved 0.8 Å towards the defect's site.", "The defect's own relaxation in HSE06 gained 0.48 eV at +1, 0.20 eV at 0 and 0.16 eV at −1.", "A shallow level's depth isn't the hybrid's own, since the model takes the mass and permittivity that the study in r²SCAN used. In such a compound of Bi and Ta, HSE06's gap may be too wide as well as too narrow, and the levels' depths err with it."], "on DD-RSH-CAM": ["Our DFT code then relaxed the perfect cell and three of the defect's structures in DD-RSH-CAM, on the same lattice. The perfect cell's atoms moved by up to 0.13 Å, which gained 1.07 eV, and the defect's structures were given the same moves beforehand. The valence-band top and the gap of 4.43 eV are DD-RSH-CAM's by our DFT code for the crystal's own cell, whose atoms were relaxed likewise, but on a k-mesh and with its symmetry kept. That narrowed the gap by 0.03 eV. DD-RSH-CAM's share of exact exchange falls from 100% at short range to 19% at long range, which is the inverse of the crystal's electronic permittivity, and is half way between at 0.3 Å. Where a band edge is made of d levels whose shell isn't full, DD-RSH-CAM's gap can be far too wide: by 1 to 3 eV in the monoxides from MnO to NiO (Liu et al., 2020, J. Phys.: Condens. Matter 32, 015502). In our tests it is 0.7 eV too wide in TiO₂, whose shell is empty, and in LiCoO₂, whose cobalt has no moment, it is 6.5 eV where HSE06 gives 4.2.", "At each structure's end our DFT code searched for a lower electronic state, with the net spin free. The atoms were held in that search, so it can miss a state that is lower only once they have moved. For the states that count it found none more than 0.03 eV lower.", "With r²SCAN, VASP also relaxed the states that are stable or nearly so in a larger supercell, of 252 atoms whose images lie 15.1 Å apart, and corrected them likewise. That changed their energies by −0.04 eV at +1, −0.05 eV at 0 and −0.04 eV at −1. DD-RSH-CAM wasn't run in that cell, and its energies at those charges are given the same changes. Any other charge takes the change of the nearest one that was repeated.", "As the Fermi level rises through the gap, the defect's charge goes from +1 to −1. (+1/−1) lies 4.39 eV above the valence-band top and 0.04 eV below the conduction-band bottom. It takes more than one electron at once, but there the charge 0 lies 0.04 eV higher by a hydrogen-like estimate, so near that a negative U isn't shown.", "Counting from the valence-band top, the study from r²SCAN's energies, in HSE06's gap of 3.8 eV, has (+1/−1) at 3.76 eV. That puts (+1/−1) 0.01 eV below HSE06's conduction-band bottom.", "At a charge of −1, it has 1 O at 1.13 Å, where Bi had 4 O at 2.09 to 2.32 Å (of which 3 O are now 2.54 to 2.65 Å away), and lies 0.3 Å off the site, and one O atom has moved 0.7 Å towards the defect's site. At a charge of +1, it has 3 O at 1.24 to 1.29 Å, where Bi had 4 O at 2.09 to 2.32 Å (of which 2 O are now 3.53 to 3.93 Å away), and lies 1.7 Å off the site, and 2 O atoms have moved 0.6 to 0.7 Å off their sites.", "The defect's own relaxation in DD-RSH-CAM gained 1.53 eV at +1, 0.56 eV at 0 and 0.40 eV at −1.", "The level (+1/−1) lies so near the conduction-band bottom that the charge −1 may not be stable."]}, "run_times": ["HSE06 single point, with a search for lower states, in our DFT code (112 atoms): 1,258 s on 8 vCPUs (AMD EPYC).", "HSE06 relaxation, with a search for lower states, in our DFT code, 4 runs (112 atoms): 1,532 to 3,425 s each on 8 vCPUs (AMD EPYC, Intel Xeon).", "HSE06 band edges of the host in our DFT code (28 atoms): 61 s on 16 vCPUs (AMD EPYC).", "HSE06 relaxation of the host's own cell in our DFT code (28 atoms): 318 s on 8 vCPUs (AMD EPYC).", "HSE06 band edges of the host in our DFT code (28 atoms): 111 s on 8 vCPUs (AMD EPYC).", "DD-RSH-CAM single point, with a search for lower states, in our DFT code (112 atoms): 2,037 s on 8 vCPUs (AMD EPYC).", "DD-RSH-CAM relaxation, with a search for lower states, in our DFT code, 4 runs (112 atoms): 2,692 to 14,665 s each on 8 vCPUs (AMD EPYC, Intel Xeon).", "DD-RSH-CAM band edges of the host in our DFT code (28 atoms): 129 s on 16 vCPUs (AMD EPYC).", "DD-RSH-CAM relaxation of the host's own cell in our DFT code (28 atoms): 524 s on 8 vCPUs (AMD EPYC).", "DD-RSH-CAM band edges of the host in our DFT code (28 atoms): 783 s on 8 vCPUs (Intel Xeon).", "HSE06 single point of a reference in our DFT code, 2 runs (2 to 4 atoms): 24 to 30 s each on 8 vCPUs (AMD EPYC).", "r²SCAN single point, with a search for lower states, in our DFT code, 3 runs (112 atoms): 118 to 274 s each on 8 vCPUs (AMD EPYC, Intel Xeon).", "r²SCAN single point of a reference in our DFT code, 2 runs (2 to 4 atoms): 4 to 5 s each on 8 vCPUs (AMD EPYC)."]}